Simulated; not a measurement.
{"formula": "V9Au2Al", "space_group": "Pmmm", "property": "relaxed structure and formation energy", "method": {"name": "r²SCAN", "program": "our DFT code", "known_error": "On magnetic metals in our tests, it missed measured formation enthalpies by 0.08 eV per atom and volumes by 2% on average. Its competing phases and elements may have used any of our builds. Put on one zero, their energies agreed within 0.13 meV per atom in nine of ten, but about one magnetic run in fifty ended in another state."}, "notes": ["A learned potential took the relaxation's first steps, and DFT finished it. No distortion of lower symmetry was looked for, except any that an order of spins or orbitals brings, so the crystal may be unstable against one.", "The values with spin–orbit coupling rest on a further run, with no atom moved and the spins started along c. All the others leave it out. In our tests on six compounds, our DFT code and VASP differed by 0.01 eV per atom on average in the coupling's effect on the formation energy.", "The hull is built from a list of measured and predicted phases of these elements, in the same method. Most of those were relaxed by a learned potential and then loosely by DFT, which in a few left the potential's cell as it was.", "In our tests the cohesive energies of 22 transition metals missed by 0.4 eV per atom on average, and a compound carries its elements' errors in proportion.", "The states at the Fermi level are averaged over about 0.1 eV.", "A label such as V1 counts that element's sites, in the structure's order.", "The formation energy is relative to bcc V, fcc Au and fcc Al.", "Our list of phases has no other structure of this formula, so none was compared.", "The relaxed crystal is itself among the listed phases, one from the Materials Project.", "r²SCAN can give a metal moments that are too large, or that the real one lacks, and can choose the wrong order."], "caution": "Some of these results are doubtful; see the notes after them.", "structure": {"cell": {"a": 4.864, "b": 4.862, "c": 14.577}, "sites": [["V", "2i", 0.2509, 0, 0], ["V", "2n", 0, 0.2511, 0.5], ["V", "2t", 0.5, 0.5, 0.0823], ["V", "2t", 0.5, 0.5, 0.25], ["V", "2t", 0.5, 0.5, 0.4169], ["V", "4u", 0, 0.2508, 0.1699], ["V", "4w", 0.2455, 0, 0.3339], ["Au", "1d", 0.5, 0, 0.5], ["Au", "1e", 0, 0.5, 0], ["Au", "2s", 0.5, 0, 0.1669], ["Al", "2r", 0, 0.5, 0.3343]], "relaxed_in": "r²SCAN", "before_relaxation": {"source": "a calculated one from the Materials Project", "space_group": "Pmmm", "cell": {"a": 4.829, "b": 4.85, "c": 14.525}, "sites": [["V", "2i", 0.2497, 0, 0], ["V", "2n", 0, 0.2501, 0.5], ["V", "2t", 0.5, 0.5, 0.0813], ["V", "2t", 0.5, 0.5, 0.2495], ["V", "2t", 0.5, 0.5, 0.4173], ["V", "4u", 0, 0.2495, 0.171], ["V", "4w", 0.2443, 0, 0.3339], ["Au", "1d", 0.5, 0, 0.5], ["Au", "1e", 0, 0.5, 0], ["Au", "2s", 0.5, 0, 0.1659], ["Al", "2r", 0, 0.5, 0.3339]]}}, "values": {"formation_energy_eV_per_atom": -0.152, "energy_above_hull_meV_per_atom": 21, "cohesive_energy_eV_per_atom": 4.53, "band_gap_eV": 0.0, "states_at_fermi_level_per_eV_per_atom": 0.99, "unenhanced_sommerfeld_coefficient_mJ_per_K2_per_mol_of_atoms": 2.32, "density_g_per_cm3": 8.47, "volume_Å3_per_atom": 14.36, "magnetic_order": "ferrimagnetic", "kind_of_order_is_decided_in_this_method": false, "net_moment_μB_per_formula_unit": 0.14, "formation_energy_with_spin_orbit_eV_per_atom": -0.178, "band_gap_with_spin_orbit_eV": 0.0, "states_at_fermi_level_with_spin_orbit_per_eV_per_atom": 0.99, "dimensions_of_bonding": 3, "is_polar": false, "nearest_neighbours_Å": {"V–V": 2.39, "V–Al": 2.69, "V–Au": 2.71}, "neighbours": {"V1 and V3": "10 V (2 at 2.40 to 2.44 and 8 at 2.97 to 3.02 Å) and 4 Au at 2.71 to 2.73 Å", "V2, V4, V5 and V7": "10 V (2 at 2.39 to 2.48 and 8 at 2.94 to 2.99 Å), 2 Al at 2.70 to 2.72 Å and 2 Au at 2.72 to 2.73 Å", "V6": "10 V (2 at 2.42 to 2.44 and 8 at 2.94 to 3.02 Å), 1 Al at 2.69 Å and 3 Au (2 at 2.72 and 1 at 2.76 Å)", "Au1, Au2 and Au3": "12 V at 2.71 to 2.76 Å [icosahedron]", "Al": "12 V at 2.69 to 2.72 Å [icosahedron]"}, "lowest_mixture_of_other_formulas": [{"formula": "V3Au", "space_group": "Pm-3n", "share_of_atoms": 0.667, "formation_energy_eV_per_atom": -0.121, "structure_is_from": "the Materials Project"}, {"formula": "V3Al", "space_group": "Fm-3m", "share_of_atoms": 0.333, "formation_energy_eV_per_atom": -0.278, "structure_is_from": "our own calculations"}], "energy_above_that_mixture_meV_per_atom": 21}, "notes_on_the_results": {"notes": ["Another order lies about as low in the rougher runs, and the net moment is small, so the kind of order isn't decided.", "In its magnetic order, a distortion strains the crystal by up to 0.5% and shifts atoms by up to 0.06 Å, which is averaged out in the structure that is given."]}, "run_times": {"relaxation_and_ground_state": ["The learned potential PET-OMat, first guess at the structure, which DFT may not use (24 atoms): 9 s on 4 vCPUs (AMD EPYC).", "Our DFT code, r²SCAN single point (24 atoms, 32 k-points, spin-polarised): 1.9 min on 4 vCPUs (AMD EPYC).", "Our DFT code, r²SCAN single point, 3 runs (24 atoms, 128 k-points, spin-polarised, light settings): 11 to 27 min each on 16 vCPUs, summing to 61 min.", "Our DFT code, r²SCAN single point (24 atoms, 128 k-points, spin-polarised, light settings): 7.7 min on 32 vCPUs (Intel Xeon).", "Our DFT code, r²SCAN relaxation, 5 runs (24 atoms, 120 k-points, spin-polarised): from 47 s (7 steps) to 5.6 min (6 steps) on 16 vCPUs, summing to 14 min.", "Our DFT code, r²SCAN single point, 66 runs: from 8 s (24 atoms, 128 k-points, light settings) to 17 min (24 atoms, 128 k-points, spin-polarised, light settings) on 16 vCPUs, summing to 2.6 h.", "Our DFT code, r²SCAN single point, with its SCF unconverged (24 atoms, 128 k-points, spin-polarised, light settings): 5.8 min on 16 vCPUs (AMD EPYC).", "Our DFT code, r²SCAN single point with band energies (24 atoms, 256 k-points, bands at 328 k-points, spin-polarised): 12 min on 16 vCPUs (Intel Xeon).", "Our DFT code, r²SCAN single point with density of states (24 atoms, 50 k-points, 400-point k-mesh for the density of states, spin-polarised): 3.2 min on 16 vCPUs (Intel Xeon).", "Our DFT code, r²SCAN+SOC single point with density of states (24 atoms, 50 k-points, 400-point k-mesh for the density of states): 5.5 min on 16 vCPUs (AMD EPYC).", "Together these used 73 vCPU-hours."]}}